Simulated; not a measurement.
{"material": "amorphous Hf₆₆Ta₃₄ oxide", "family": "amorphous high-κ oxides", "design": {"base": "Hf", "second": "Ta", "second_percent": 34, "third": null, "third_percent": 0, "fourth": null, "fourth_percent": 0, "nitrogen": 0}, "nominal_atomic_percent": {"Hf": 20.82, "O": 68.45, "Ta": 10.73}, "method": "One cell of this glass, which learned potentials quenched from the melt and DFT then relaxed. One cell's values scatter about the glass's. Springs kept the hot anions from pairing. So fast a quench leaves more disorder than a real glass has, and the composition may really crystallise or unmix. VASP then calculated the cells in r²SCAN+rVV10 at one k-point, without spin. A cell counts as relaxed if no force is over 0.15 eV/Å. A learned potential proposes how the ions follow a strain or a field, and directions in which it slides are pinned. That can leave one cell's modulus a fifth too high. The moduli are Voigt's averages, an upper bound. Neighbours are counted within 1.32 times the cation's usual distance to its three nearest anions, and their means are over the cations. The mean bond length averages each kind of bond's median. The formation energy is from the elements' crystals and molecules, whose runs had their own cutoff and k-meshes, with no correction. The electrons' responses are plain r²SCAN's. The spectrum is of independent electrons on a finer mesh, with the empty bands raised by HSE06's shift. Tauc's line is fitted where α is 30,000 to 200,000 per cm, and no gap is given where it ends well below the cells' lowest transitions. The index is at 633 nm, from ε∞ in a finite field, with that spectrum's dispersion.", "check_against_measurements": {"summary": "Against measurements on dense films and bulk glasses of oxides and oxynitrides, this method's mean error, and its root-mean-square error in a change, were: density 1% low and 5% (45 cases); Young's modulus 18% low and 21% (29 cases); index 1% high and 3% (34 cases); dielectric constant κ 3% low and 37% (76 cases); Tauc gap 13% low and 23% (31 cases, and 1 with no value). Over amorphous materials of all sorts, they were 1% high and 2% for 50 bond lengths, and 1% high and 13% for 53 coordination numbers. No formation energy or thermal conductivity was compared.", "properties": {"density": {"bar": "met", "least_change_taken_as_resolved": "12%"}, "Young's modulus": {"bar": "missed, with an error in a change of 21% (23% among films), against a bar of 11% and 64% for predicting no change", "least_change_taken_as_resolved": "26%"}, "refractive index": {"bar": "missed, with an error in a change of 4.1% among films, against a bar of 3.5% and 19% for predicting no change", "least_change_taken_as_resolved": "7%"}, "dielectric constant κ": {"bar": "missed, with an error in a change of 37% (45% among films), against a bar of 15% and 90% for predicting no change", "least_change_taken_as_resolved": "57%"}, "Tauc gap": {"bar": "missed, with an error in a change of 23%, against a bar of 9% and 39% for predicting no change", "least_change_taken_as_resolved": "26%"}, "mean bond length": {"bar": "missed, with an error in a change of 2.7% among films, against a bar of 2% and 22% for predicting no change", "least_change_taken_as_resolved": "4%"}, "mean coordination number": {"bar": "missed, with an error in a change of 13% (15% among films), against a bar of 10% and 69% for predicting no change", "least_change_taken_as_resolved": "17%"}}}, "atoms_in_the_cell": {"Hf": 20, "O": 70, "Ta": 12}, "density_g_per_cm3": 8.747, "youngs_modulus_gpa": 106.248, "mean_coordination": 6.094, "mean_bond_length_angstrom": 2.056, "formation_energy_ev_per_atom": -3.43, "static_dielectric_constant": 18.583, "refractive_index": 2.094, "tauc_gap_ev": 4.899, "bulk_modulus_gpa": 88.051, "shear_modulus_gpa": 40.9, "electronic_dielectric_constant": 4.237, "hse06_gap_between_levels_at_gamma_ev": 4.777, "failures": [], "structure_from_the_learned_potential": {"cubic_cell_side_angstrom": 10.971, "positions_angstrom": {"Hf": [[9.385, 4.082, 5.123], [10.241, 2.457, 2.219], [1.472, 5.725, 5.055], [9.583, 1.231, 8.261], [4.895, 3.551, 0.313], [8.303, 1.063, 5.24], [5.92, 6.596, 10.196], [3.738, 6.114, 1.805], [0.365, 4.06, 7.696], [3.658, 3.369, 6.25], [9.441, 6.752, 7.821], [1.853, 0.161, 1.851], [1.23, 7.999, 2.79], [3.575, 9.761, 9.017], [6.732, 4.582, 7.374], [6.305, 1.456, 8.459], [1.04, 7.823, 10.585], [3.074, 2.784, 3.388], [0.672, 0.931, 5.106], [8.809, 9.408, 9.869]], "O": [[1.815, 9.296, 9.6], [3.018, 4.393, 4.592], [1.796, 10.4, 5.907], [6.898, 8.462, 10.55], [3.63, 3.955, 1.866], [8.39, 5.421, 6.45], [7.624, 5.977, 8.902], [7.746, 2.992, 5.485], [8.94, 10.376, 3.904], [0.471, 4.052, 5.57], [0.073, 6.931, 1.283], [10.88, 0.762, 1.213], [4.608, 7.896, 9.241], [6.82, 10.745, 0.876], [6.214, 2.582, 1.639], [4.113, 7.491, 4.704], [8.686, 1.042, 2.037], [2.172, 0.94, 0.044], [2.521, 7.591, 1.069], [3.207, 0.69, 8.422], [0.182, 4.134, 1.461], [5.316, 7.398, 1.143], [5.495, 4.938, 5.757], [10.138, 0.517, 6.382], [5.081, 5.536, 8.408], [5.563, 10.434, 8.176], [10.109, 7.796, 9.531], [2.253, 3.24, 7.735], [8.86, 2.893, 0.241], [9.047, 4.025, 3.015], [6.732, 0.79, 4.032], [7.393, 7.318, 4.178], [0.294, 2.29, 9.096], [1.282, 2.054, 2.839], [3.673, 0.915, 2.588], [5.294, 5.725, 3.074], [7.748, 0.832, 7.191], [7.968, 8.612, 8.113], [9.832, 3.012, 7.044], [0.179, 6.031, 7.081], [2.058, 6.498, 9.332], [6.562, 4.655, 10.756], [9.976, 4.942, 9.101], [4.574, 2.143, 4.66], [1.397, 7.805, 4.96], [4.268, 5.518, 10.939], [9.09, 9.362, 0.855], [5.353, 9.728, 2.751], [2.056, 6.147, 3.09], [5.931, 7.538, 6.572], [10.113, 8.401, 3.194], [7.997, 0.707, 9.722], [10.478, 5.851, 3.991], [2.859, 5.592, 6.702], [8.772, 5.644, 0.707], [4.227, 9.994, 10.932], [0.766, 9.423, 1.303], [2.663, 9.426, 3.355], [9.584, 7.987, 6.13], [3.339, 3.163, 10.094], [5.344, 2.869, 7.391], [4.596, 10.168, 5.427], [2.261, 2.061, 5.369], [5.757, 1.892, 10.307], [10.178, 10.525, 9.038], [3.199, 8.384, 7.242], [7.633, 3.246, 8.694], [9.971, 2.043, 4.28], [7.483, 9.725, 5.6], [0.498, 10.708, 3.489]], "Ta": [[2.196, 1.905, 9.424], [5.656, 6.497, 4.687], [2.859, 9.041, 5.296], [9.922, 10.32, 2.186], [5.62, 9.282, 0.925], [6.535, 9.174, 7.082], [8.456, 4.477, 10.191], [8.794, 8.516, 4.594], [5.01, 0.286, 3.936], [10.107, 5.491, 2.093], [3.471, 6.64, 8.147], [7.365, 1.527, 0.651]]}}, "structure_relaxed_by_dft": {"cubic_cell_side_angstrom": 10.921, "positions_angstrom": {"Hf": [[9.365, 4.085, 5.096], [10.19, 2.468, 2.186], [1.473, 5.704, 5.029], [9.49, 1.278, 8.233], [4.867, 3.55, 0.319], [8.255, 1.069, 5.22], [5.921, 6.554, 10.142], [3.722, 6.08, 1.812], [0.401, 4.061, 7.662], [3.681, 3.363, 6.219], [9.409, 6.738, 7.774], [1.861, 0.162, 1.84], [1.241, 7.991, 2.773], [3.541, 9.702, 8.999], [6.775, 4.455, 7.265], [6.225, 1.384, 8.447], [1.037, 7.76, 10.52], [3.067, 2.77, 3.38], [0.659, 0.965, 5.071], [8.755, 9.377, 9.794]], "O": [[1.761, 9.257, 9.529], [3.029, 4.389, 4.557], [1.777, 10.383, 5.893], [6.866, 8.434, 10.491], [3.583, 3.957, 1.851], [8.371, 5.424, 6.39], [7.618, 5.912, 8.833], [7.677, 3.029, 5.558], [8.907, 10.337, 3.892], [0.496, 4.012, 5.525], [0.077, 6.912, 1.269], [10.841, 0.78, 1.204], [4.59, 7.85, 9.21], [6.751, 10.707, 0.917], [6.178, 2.601, 1.665], [4.074, 7.442, 4.627], [8.647, 1.041, 2.038], [2.167, 0.912, 0.026], [2.529, 7.574, 1.061], [3.263, 0.697, 8.395], [0.152, 4.158, 1.446], [5.331, 7.327, 1.151], [5.447, 4.887, 5.744], [10.068, 0.559, 6.349], [5.082, 5.472, 8.365], [5.525, 10.342, 8.185], [10.066, 7.771, 9.479], [2.275, 3.211, 7.702], [8.83, 2.87, 0.251], [8.975, 4.029, 2.997], [6.705, 0.805, 3.989], [7.361, 7.255, 4.155], [0.288, 2.289, 9.041], [1.261, 2.061, 2.854], [3.682, 0.927, 2.557], [5.308, 5.634, 3.04], [7.668, 0.806, 7.155], [7.917, 8.545, 8.055], [9.793, 3.038, 7.009], [0.19, 6.011, 7.006], [2.035, 6.419, 9.301], [6.54, 4.609, 10.675], [9.976, 4.934, 9.062], [4.571, 2.134, 4.652], [1.392, 7.785, 4.932], [4.253, 5.51, 10.879], [9.05, 9.314, 0.829], [5.342, 9.64, 2.783], [2.019, 6.124, 3.062], [5.864, 7.477, 6.531], [10.073, 8.365, 3.156], [7.916, 0.671, 9.692], [10.401, 5.841, 4.016], [2.835, 5.549, 6.674], [8.705, 5.647, 0.69], [4.166, 9.927, 0.003], [0.774, 9.394, 1.284], [2.667, 9.432, 3.358], [9.561, 7.987, 6.113], [3.283, 3.178, 10.08], [5.338, 2.82, 7.368], [4.607, 10.109, 5.446], [2.276, 2.053, 5.338], [5.71, 1.892, 10.285], [10.117, 10.512, 8.97], [3.191, 8.331, 7.216], [7.667, 3.165, 8.669], [9.888, 2.068, 4.259], [7.442, 9.669, 5.557], [0.49, 10.668, 3.47]], "Ta": [[2.191, 1.901, 9.367], [5.621, 6.439, 4.651], [2.841, 9.01, 5.308], [9.874, 10.282, 2.164], [5.589, 9.215, 0.939], [6.47, 9.121, 7.03], [8.44, 4.456, 10.124], [8.757, 8.471, 4.57], [4.987, 0.274, 3.923], [10.018, 5.512, 2.099], [3.483, 6.564, 8.132], [7.314, 1.532, 0.663]]}}, "run_times": ["melt and quench on the learned potential PET-MAD-S 1.6 (with VASP's single points, to correct its pressure), 4 runs (98 atoms): 5,682 to 8,056 s each on 4 vCPUs (AMD EPYC).", "r²SCAN+rVV10 relaxation in VASP, 6 runs (98 to 102 atoms): 332 to 3,121 s each on 16 vCPUs (AMD EPYC, Intel Xeon).", "r²SCAN response to a field in VASP, 4 runs (98 to 102 atoms): 885 to 1,784 s each on 16 vCPUs (AMD EPYC, Intel Xeon).", "r²SCAN+rVV10 force constants in VASP, 4 runs (98 to 102 atoms): 463 to 785 s each on 16 vCPUs (AMD EPYC, Intel Xeon).", "r²SCAN+rVV10 elastic constants in VASP, 6 runs (98 to 102 atoms): 761 to 1,495 s each on 16 vCPUs (AMD EPYC, Intel Xeon).", "HSE06 levels in VASP, 4 runs (98 to 102 atoms): 198 to 486 s each on 16 vCPUs (AMD EPYC, Intel Xeon).", "r²SCAN optical spectrum in VASP, 4 runs (98 to 102 atoms): 645 to 809 s each on 16 vCPUs (AMD EPYC, Intel Xeon).", "melt and quench on the learned potential PET-MAD-S 1.6, 2 runs (102 atoms): 5,418 to 5,732 s each on 4 vCPUs (Intel Xeon)."]}